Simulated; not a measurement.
{"formula": "La6CoGa2", "space_group": "P-62m", "property": "optical response and colour of a metal", "method": {"name": "r²SCAN", "program": "dft", "known_error": "In our tests on 21 metals, its reflectance near 633 nm missed the measured one by 4 percentage points in the median, but by 19 to 28 in copper, TiN and AuAl₂, and in an earlier test by 38 in VN."}, "notes": ["The spectrum is that of independent particles, without local fields or spin–orbit coupling. The free electrons' damping isn't calculated, but taken as 0.1 eV. The transitions between bands are smeared by 0.1 eV, and their lifetimes, which would smooth peaks and dips, are left out.", "A reflectance is a flat surface's at normal incidence, and the colour is that of its mirror reflection in daylight. They and ε are means over polarisations. The film is free-standing and has that mean ε, and the sunlight is AM1.5G. The sphere is far smaller than the wavelength, and a value for a range is a mean over photon energy.", "r²SCAN misplaces the f levels of La, so the transitions from or to them are unreliable.", "The lowest plasmon is taken as the first energy at which ε₁ rises through zero with an ε₂ under 2, or under 5 if that zero is sharp. The strongest peak of energy loss can lie far higher. Over 8 eV ε₁ often grazes zero, so the plasmon can be many eV wide, and another zero could have counted. Its energy hasn't been tested against measurement.", "The remaining notes are on the crystal's structure and ground state.", "r²SCAN puts the magnetic metals Cr, Fe and Co too low in energy beside many of their compounds, so one that has been made can seem unstable, most of all where that element is among its competing phases."], "structure": {"cell": {"a": 8.661, "c": 3.944}, "sites": [["La", "3f", 0.4129, 0, 0], ["La", "3g", 0.7695, 0, 0.5], ["Co", "1a", 0, 0, 0], ["Ga", "2d", "1/3", "2/3", 0.5]], "relaxed_in": "r²SCAN", "starting_structure": "a calculated one from the Alexandria database"}, "values": {"unscreened_plasma_energy_of_free_electrons_eV": 2.41, "least_unscreened_plasma_energy_over_polarisations_eV": 1.99, "polarisation_of_plasmon_and_onset": "along c", "lowest_plasmon_eV": 10.82, "interband_onset_eV": null, "reflectance_percent": {"450 nm": 62, "550 nm": 64, "633 nm": 65, "650 nm": 64}, "permittivity_at_633_nm": {"ε1": -9.2, "ε2": 26}, "interband_ε2": {"0.5 eV": 98, "0.75 eV": 85, "1 eV": 55, "1.25 eV": 39, "1.5 eV": 30, "2 eV": 24, "3 eV": 11, "5 eV": 5.1}, "plasmonic_quality_−ε1/ε2_at_633_nm": 0.35, "colour_CIELAB": {"L*": 84, "a*": -1, "b*": 2, "C*": 2}, "sunlight_absorbed_by_an_opaque_piece_percent": 33, "daylight_through_a_10_nm_film_percent": 20, "width_of_hyperbolic_range_eV": 0.0, "absorption_of_a_small_sphere_in_water_um2_per_um3": {"400 to 700 nm": 15, "700 to 1350 nm": 4.0}, "mean_interband_ε2_from_800_to_2500_nm": 59}, "ground_state": {"method": "r²SCAN", "program": "dft", "energy_above_hull_meV_per_atom": 67, "magnetic_order": "none"}, "notes_on_the_results": {"notes": ["The free electrons' plasma energy is 2.41 eV (2.0 across c and 3.1 along c). The plasmon is given for light polarised along c, where the crystal conducts best. With the transitions between bands, the lowest plasmon lies at 10.82 eV, where that polarisation's ε₁ rises through zero and ε₂, with the free electrons' part, is 0.71.", "For light polarised along c, the ε₂ of the transitions between bands is already over 1 at 0.3 eV, the lowest energy that is looked at, so no onset is given. A clear window, in which it stays under 1 just above the plasmon, is looked for only where the plasmon lies under 5 eV.", "At 633 nm, depending on the polarisation, it reflects 64% across c and 67% along c, a contrast of 3 points.", "The absorption of a small sphere of it in water has no strong, clear peak between 0.5 and 5 eV, but rises to 99 μm² per μm³ by 5 eV. The sphere's plasmon needs ε₁ near −3.5 and a small ε₂.", "From 0.3 eV, the lowest energy that is looked at, to 0.81 eV, ε₁ is negative for one polarisation and positive for another. But to count as hyperbolic it has to be larger in size than ε₂ in both, and no such range is 0.05 eV wide. Within that stretch it comes nearest at 0.65 eV, where ε is 23 + 86i across c and −29 + 104i along c."]}, "run_times": {"this_property": ["r²SCAN single point with independent-particle optics (9 atoms, 275 k-points, 203 bands, k·p interpolation between the k-points): 2.5 min on 4 vCPUs (AMD EPYC)."]}}